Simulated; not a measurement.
{"material": "amorphous SiO₂/largely crystalline HfO₂ with an oxide layer of 75% Sc and 25% Ba", "family": "dipole layers between amorphous silica and largely crystalline hafnia", "design": {"dopant": "Ba", "codopant": "Sc", "share": 75}, "added_cations_1e14_per_cm2": {"Ba": 1.81, "Sc": 5.44}, "method": "Learned potentials made this structure. NEP89 quenched the two films, and PET-MAD relaxed them, and then, with every mass set to 25 u, melted the middle of the stack at 5000 K, held it at 3200 K for 4.5 ps, cooled it to 1400 K in 9 ps and then to 100 K, and relaxed it. r²SCAN at 500 eV (PAW, Γ point, dipole correction) then relaxed it for up to 12 steps, towards 0.12 eV/Å. Atoms tagged 0 stayed where the potentials put them, and those tagged 2 moved as one body. The undoped stacks' and crystalline oxides' values were calculated beforehand in the DFT code, with the same PAW files. A threshold shift is the vacuum step of a blank, which is the same stack with a layer of HfO₂, less this stack's.", "check_against_measurements": "This method missed its check: for six elements, differences between mean shifts were 0.32 V off, where 0.25 was allowed and predicting no change gives 0.44. That supports a large change's direction, and not its size. The other quantities are unchecked. No measured shift was compared for Ba. Measured with Sc alone, in other stacks: −0.05 V for a whole film of its oxide, with fixed charge taken out (Adachi et al., ECS Transactions 11(4), 157, 2007).", "limits": "There is no silicon channel, gate metal or fixed charge, and the layer was put at the interface by hand. The potentials have no explicit long-range electrostatics. PET-MAD's energies favour large dipoles more than r²SCAN's do, so it probably exaggerates differences between layers. The slab's free faces can set its gap. The melt's height is fixed by an assumed volume for each oxide, which the added thickness mostly repeats.", "note": "This is one small glass. Its step scatters from glass to glass by 0.6 to 1.2 V, depending on the layer, so only the mean of many is a prediction. A state's shares are as the DFT code divides it among the atoms, and another division would give other shares.", "zero_of_the_shifts": "The blank only adds HfO₂ to HfO₂, which should shift nothing, yet its vacuum step lies 0.26 ± 0.05 V from that of the stack with no layer, for an unknown cause. So the zero of these shifts is unsure by about that much, and those from the blank were mostly more negative than the measured ones.", "threshold_shift_of_all_cells_V": {"mean": -0.555, "standard_error": 0.081, "cells": 128, "mean_from_the_stack_with_no_layer": -0.291}, "r2SCAN": {"vacuum_step_hafnia_less_silica_eV": -1.392, "slab_gap_eV": 4.238, "highest_filled_state_shares": {"Si": 0.03, "O": 0.95, "Hf": 0.0, "Sc": 0.02, "Ba": 0.01}, "lowest_empty_state_shares": {"Si": 0.0, "O": 0.37, "Hf": 0.33, "Sc": 0.29, "Ba": 0.0}, "threshold_shift_V": -0.63, "largest_force_left_eV_per_angstrom": 0.091, "dopants": {"Ba": {"effective_coordination_number": 4.48, "oxygen_bond_angstrom": 2.68, "share_of_its_oxygens_on_Si": 0.75, "share_of_its_oxygens_on_Hf": 0.12}, "Sc": {"effective_coordination_number": 4.28, "oxygen_bond_angstrom": 2.047, "share_of_its_oxygens_on_Si": 0.41, "share_of_its_oxygens_on_Hf": 0.68}}, "Si_O_Si_bridges": 42, "oxygens_on_one_Si": 12, "O_O_bonds": 0}, "structure_from_the_learned_potentials": {"cell_angstrom": [10.5, 10.5, 29.0], "elements": "Si O Si O Si O Si Si O O O Si O Si O O O Si O O O O Si O Si O O O O Si O O O O O O Si Si Si Si Si O O O O O Si O O O O O O O O O Si O O O Si Si O O O Si O Si O O Si Si O O Hf Hf O O Hf O Hf O O O O Hf Hf O Hf O Hf O O Hf O O O O O Hf O Hf O O O O Hf O O O O Hf O O Hf O O Hf Hf O O Hf O Hf Hf O Hf O O O Hf O O O Hf O O O O O O Hf Hf O Sc O O O O Sc O O O O Sc Sc O Sc Sc Ba O O Ba", "tags": "0101000011111101111111011001100100101110100001111000001000010100110100101212211221211221122211122111212111112212111122111222121212212212221212221111111111111111111", "positions_angstrom": [[3.743, 9.258, 7.259], [4.249, 9.415, 11.338], [0.996, 9.025, 6.417], [3.943, 1.486, 10.862], [5.669, 6.847, 7.425], [3.729, 0.395, 7.472], [1.188, 6.043, 6.098], [9.689, 3.949, 5.866], [4.903, 10.038, 15.399], [2.197, 3.926, 14.232], [7.576, 3.744, 12.516], [8.712, 1.482, 9.3], [1.255, 7.984, 10.502], [1.647, 4.297, 10.822], [6.398, 7.084, 8.85], [6.399, 7.795, 12.921], [4.132, 5.178, 16.296], [8.616, 3.02, 13.517], [0.398, 4.457, 9.777], [9.18, 0.456, 10.458], [1.361, 3.036, 18.126], [1.7, 7.293, 13.772], [3.985, 4.706, 6.219], [8.048, 9.659, 12.416], [1.293, 0.27, 13.536], [5.349, 4.508, 5.293], [6.988, 3.467, 7.127], [8.363, 2.899, 10.085], [0.797, 1.724, 13.944], [10.188, 5.199, 8.532], [9.614, 4.097, 7.494], [8.787, 1.546, 12.832], [8.946, 6.193, 8.816], [3.477, 3.138, 6.458], [3.13, 3.943, 10.177], [4.702, 2.614, 8.539], [4.383, 6.779, 16.664], [7.872, 7.99, 12.356], [4.327, 2.84, 10.084], [4.295, 1.884, 7.155], [7.251, 3.749, 10.934], [2.595, 9.152, 6.11], [4.532, 5.652, 7.47], [8.241, 4.316, 5.161], [0.747, 9.041, 8.028], [1.748, 5.62, 11.684], [1.019, 3.241, 13.416], [8.026, 7.761, 10.727], [9.999, 3.861, 13.598], [8.18, 1.117, 6.123], [0.695, 7.567, 5.751], [9.844, 1.242, 8.132], [0.072, 10.287, 5.929], [0.232, 5.026, 5.28], [1.997, 10.414, 10.047], [2.716, 5.594, 5.694], [6.854, 4.629, 5.976], [5.634, 1.477, 6.342], [7.288, 1.22, 8.534], [5.71, 3.252, 10.826], [9.772, 1.103, 6.481], [9.204, 0.209, 12.049], [5.046, 8.304, 6.922], [3.22, 8.6, 8.652], [7.196, 5.283, 10.502], [7.668, 6.596, 9.709], [6.85, 6.189, 6.485], [1.737, 8.944, 9.332], [0.929, 5.877, 7.709], [10.278, 2.436, 5.682], [3.181, 0.074, 11.136], [7.044, 1.832, 7.038], [3.186, 7.794, 16.212], [3.048, 3.067, 21.826], [3.079, 10.251, 16.282], [1.799, 6.559, 23.413], [5.902, 4.814, 23.836], [4.401, 6.555, 18.308], [0.352, 4.927, 18.36], [0.653, 4.81, 23.839], [1.8, 3.062, 23.412], [4.129, 8.359, 20.243], [8.297, 3.061, 21.827], [1.714, 1.238, 19.895], [9.218, 2.906, 18.062], [9.711, 8.31, 22.308], [7.049, 3.062, 23.413], [9.45, 4.677, 20.136], [2.735, 3.068, 19.758], [0.655, 8.31, 23.833], [4.462, 8.314, 22.308], [5.576, 10.063, 22.023], [4.214, 4.76, 20.153], [2.917, 9.998, 19.712], [9.469, 9.966, 18.188], [0.655, 1.312, 23.836], [8.296, 6.565, 21.826], [1.532, 6.662, 18.195], [7.069, 8.337, 19.274], [5.403, 1.4, 18.59], [3.096, 4.815, 23.785], [8.06, 6.668, 19.735], [0.325, 6.558, 22.023], [0.038, 8.082, 16.424], [1.659, 8.396, 19.942], [4.194, 10.293, 18.065], [8.034, 10.058, 19.666], [9.444, 8.346, 20.206], [0.327, 3.062, 22.022], [3.046, 10.061, 21.825], [1.421, 9.954, 14.926], [9.712, 4.81, 22.31], [1.556, 10.051, 17.89], [6.656, 2.896, 17.837], [8.11, 1.742, 16.594], [2.986, 1.634, 16.03], [8.346, 1.315, 23.784], [1.798, 10.06, 23.41], [0.247, 1.301, 18.463], [6.929, 0.263, 17.741], [6.896, 1.357, 19.994], [9.712, 1.312, 22.309], [5.904, 1.312, 23.838], [7.048, 6.563, 23.412], [8.034, 3.156, 19.68], [3.097, 8.312, 23.783], [0.219, 8.258, 18.511], [3.096, 1.314, 23.778], [4.063, 3.005, 18.202], [8.343, 4.813, 23.781], [4.462, 4.813, 22.309], [6.952, 4.967, 19.437], [8.347, 8.312, 23.785], [8.296, 10.064, 21.827], [2.948, 6.674, 19.744], [5.576, 3.062, 22.024], [3.047, 6.562, 21.826], [5.905, 8.315, 23.835], [9.468, 1.319, 20.099], [0.323, 10.061, 22.023], [0.093, 10.082, 12.635], [4.464, 1.312, 22.307], [7.05, 10.062, 23.414], [5.576, 6.564, 22.021], [0.558, 7.184, 12.232], [4.199, 1.314, 20.217], [1.712, 4.855, 19.874], [1.28, 3.057, 11.809], [10.06, 1.246, 16.456], [9.948, 9.851, 15.845], [0.996, 4.957, 16.413], [5.834, 7.377, 16.312], [7.892, 2.776, 14.942], [2.643, 0.293, 12.687], [5.243, 4.655, 18.369], [1.424, 6.848, 15.67], [9.197, 7.324, 12.977], [2.607, 3.632, 16.166], [6.405, 9.271, 16.381], [4.049, 7.012, 12.223], [8.007, 10.285, 15.511], [9.442, 6.536, 18.315], [5.743, 0.168, 13.076]]}, "structure_after_r2SCAN": {"cell_angstrom": [10.5, 10.5, 29.0], "elements": "Si O Si O Si O Si Si O O O Si O Si O O O Si O O O O Si O Si O O O O Si O O O O O O Si Si Si Si Si O O O O O Si O O O O O O O O O Si O O O Si Si O O O Si O Si O O Si Si O O Hf Hf O O Hf O Hf O O O O Hf Hf O Hf O Hf O O Hf O O O O O Hf O Hf O O O O Hf O O O O Hf O O Hf O O Hf Hf O O Hf O Hf Hf O Hf O O O Hf O O O Hf O O O O O O Hf Hf O Sc O O O O Sc O O O O Sc Sc O Sc Sc Ba O O Ba", "tags": "0101000011111101111111011001100100101110100001111000001000010100110100101212211221211221122211122111212111112212111122111222121212212212221212221111111111111111111", "positions_angstrom": [[3.743, 9.258, 7.259], [4.139, 9.219, 11.542], [0.996, 9.025, 6.417], [4.128, 1.264, 10.79], [5.669, 6.847, 7.425], [3.729, 0.395, 7.472], [1.188, 6.043, 6.098], [9.689, 3.949, 5.866], [4.955, 10.1, 15.532], [2.128, 3.968, 14.263], [7.543, 3.738, 12.511], [8.709, 1.483, 9.302], [1.165, 7.926, 10.442], [1.645, 4.244, 10.838], [6.398, 7.084, 8.85], [6.508, 7.782, 12.998], [4.008, 5.301, 16.282], [8.548, 3.007, 13.537], [0.401, 4.471, 9.79], [9.168, 0.464, 10.47], [1.326, 3.146, 18.15], [1.72, 7.26, 13.808], [3.985, 4.706, 6.219], [8.166, 9.607, 12.46], [1.339, 0.328, 13.553], [5.349, 4.508, 5.293], [6.988, 3.467, 7.127], [8.355, 2.895, 10.088], [0.782, 1.744, 14.018], [10.188, 5.199, 8.532], [9.614, 4.097, 7.494], [8.766, 1.531, 12.863], [8.946, 6.193, 8.816], [3.477, 3.138, 6.458], [3.065, 3.697, 10.219], [4.702, 2.614, 8.539], [4.323, 6.874, 16.68], [7.955, 7.947, 12.36], [4.346, 2.707, 10.099], [4.295, 1.884, 7.155], [7.229, 3.738, 10.925], [2.595, 9.152, 6.11], [4.532, 5.652, 7.47], [8.241, 4.316, 5.161], [0.747, 9.041, 8.028], [1.884, 5.584, 11.653], [0.944, 3.26, 13.474], [7.996, 7.761, 10.727], [9.922, 3.851, 13.686], [8.18, 1.117, 6.123], [0.695, 7.567, 5.751], [9.844, 1.242, 8.132], [0.072, 10.287, 5.929], [0.232, 5.026, 5.28], [2.015, 10.339, 10.125], [2.716, 5.594, 5.694], [6.854, 4.629, 5.976], [5.634, 1.477, 6.342], [7.288, 1.22, 8.534], [5.693, 3.235, 10.831], [9.772, 1.103, 6.481], [9.247, 0.22, 12.06], [5.046, 8.304, 6.922], [3.22, 8.6, 8.652], [7.198, 5.274, 10.501], [7.663, 6.591, 9.707], [6.85, 6.189, 6.485], [1.733, 8.911, 9.338], [0.929, 5.877, 7.709], [10.278, 2.436, 5.682], [3.213, -0.03, 11.206], [7.044, 1.832, 7.038], [3.155, 7.925, 16.243], [2.979, 3.187, 21.846], [3.09, 10.313, 16.32], [1.73, 6.679, 23.433], [5.834, 4.933, 23.856], [4.337, 6.653, 18.321], [0.308, 5.036, 18.382], [0.584, 4.93, 23.859], [1.731, 3.181, 23.433], [4.08, 8.472, 20.257], [8.229, 3.18, 21.847], [1.664, 1.353, 19.922], [9.179, 2.989, 18.095], [9.642, 8.429, 22.328], [6.981, 3.181, 23.433], [9.397, 4.793, 20.152], [2.697, 3.183, 19.776], [0.586, 8.43, 23.853], [4.393, 8.433, 22.328], [5.508, 10.183, 22.043], [4.169, 4.87, 20.174], [2.87, 10.109, 19.734], [9.46, 10.092, 18.218], [0.586, 1.431, 23.856], [8.228, 6.684, 21.846], [1.491, 6.774, 18.203], [7.072, 8.461, 19.113], [5.362, 1.524, 18.629], [3.027, 4.934, 23.805], [8.019, 6.798, 19.733], [0.256, 6.678, 22.043], [0.01, 8.202, 16.449], [1.602, 8.508, 19.965], [4.184, 10.398, 18.123], [8.006, 10.196, 19.678], [9.369, 8.463, 20.225], [0.258, 3.181, 22.042], [2.977, 10.18, 21.845], [1.468, 9.989, 14.93], [9.643, 4.929, 22.33], [1.542, 10.156, 17.916], [6.619, 3.011, 17.868], [8.073, 1.816, 16.632], [2.957, 1.701, 16.084], [8.278, 1.435, 23.804], [1.729, 10.18, 23.43], [0.218, 1.408, 18.486], [6.924, 0.402, 17.817], [6.837, 1.49, 20.047], [9.643, 1.432, 22.329], [5.835, 1.431, 23.858], [6.979, 6.682, 23.432], [7.986, 3.28, 19.7], [3.028, 8.431, 23.803], [0.174, 8.368, 18.527], [3.027, 1.433, 23.798], [4.023, 3.123, 18.218], [8.275, 4.932, 23.801], [4.393, 4.932, 22.329], [6.91, 5.099, 19.452], [8.278, 8.432, 23.805], [8.227, 10.183, 21.847], [2.891, 6.79, 19.761], [5.507, 3.182, 22.044], [2.978, 6.682, 21.846], [5.836, 8.434, 23.856], [9.415, 1.418, 20.117], [0.254, 10.18, 22.043], [0.168, 10.156, 12.616], [4.395, 1.431, 22.327], [6.981, 10.182, 23.434], [5.507, 6.683, 22.042], [0.644, 7.117, 12.204], [4.145, 1.446, 20.239], [1.665, 4.97, 19.892], [1.152, 3.082, 11.865], [10.029, 1.35, 16.471], [9.95, 9.966, 15.835], [0.928, 5.045, 16.444], [5.788, 7.422, 16.324], [7.792, 2.774, 14.948], [2.688, 0.438, 12.708], [5.208, 4.769, 18.394], [1.39, 6.926, 15.715], [9.278, 7.228, 12.908], [2.542, 3.694, 16.2], [6.419, 9.304, 16.572], [4.13, 6.835, 12.58], [7.982, 10.33, 15.607], [9.403, 6.646, 18.331], [5.815, -0.012, 13.146]]}, "run_times": ["melt and quench of 2 cells with the learned potential PET-MAD, 64 runs (163 atoms): 2,089 to 5,390 s each on 4 vCPUs (AMD EPYC, Intel Xeon).", "r²SCAN relaxation, 128 runs (163 atoms): 116 to 1,160 s each on 16 vCPUs (AMD EPYC, Intel Xeon).", "HSE06 single point, 4 runs (163 atoms): 442 to 1,558 s each on 16 vCPUs (AMD EPYC, Intel Xeon)."]}